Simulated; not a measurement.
{"formula": "TlCoBr4", "space_group": "P-1", "property": "electric field gradients and quadrupole couplings", "method": {"name": "r²SCAN+U+rVV10 (U = 2.3 eV on Co)", "program": "dft", "known_error": "In our tests on 74 crystals, none a known magnet or with a U, 83 quadrupole couplings lay typically 10% from the measured ones, but small ones can be far off, and in four salts with nearly degenerate d orbitals Fe's Mössbauer splittings were mostly 1.6 to 3 times too large."}, "notes": ["The gradients are for atoms at rest. Vzz is the tensor's principal value of largest size. A coupling is the size of eQVzz/h, for the isotope's tabulated quadrupole moment Q (Stone, IAEA, INDC(NDS)-0833, 2021). A site's number counts its element's sites in the structure's order.", "Spin–orbit coupling is left out, which can move the gradients at and beside Tl. In our tests it moved some heavy elements' by next to nothing, and Bi's in Bi₂Se₃ by over half.", "We haven't compared a gradient at Tl with measurement, so the known error doesn't cover it.", "The gradients are those of the magnetic state, whose order, uneven filling of the orbitals or slight distortion can give a site a gradient or an asymmetry that the structure's symmetry forbids. Where it makes a site's atoms differ, the largest is given. An NQR line leaves out the hyperfine field of that order, which would split it.", "The remaining notes are on the crystal's structure and ground state.", "r²SCAN+U+rVV10 can choose the wrong magnetic order, or give one to a crystal that really has none."], "caution": "Some of these results are doubtful; see the notes after them.", "values": {"sites": {"Tl": {"Vzz_1e21_V_per_m2": -16.2, "asymmetry": 0.37}, "Co": {"Vzz_1e21_V_per_m2": -3.06, "asymmetry": 0.35, "isotope": "59Co", "quadrupole_coupling_size_MHz": 31.1, "highest_NQR_line_MHz": 6.58}, "Br1": {"Vzz_1e21_V_per_m2": -22.2, "asymmetry": 0.58, "Vzz_axis": "at 90° to its shortest bond (to Co)", "isotope": "79Br", "quadrupole_coupling_size_MHz": 166, "highest_NQR_line_MHz": 87.4}, "Br2": {"Vzz_1e21_V_per_m2": -22.1, "asymmetry": 0.75, "Vzz_axis": "at 90° to its shortest bond (to Co)", "isotope": "79Br", "quadrupole_coupling_size_MHz": 165, "highest_NQR_line_MHz": 89.7}, "Br3": {"Vzz_1e21_V_per_m2": 36.4, "asymmetry": 0.5, "Vzz_axis": "at 35° to its shortest bond (to Co)", "isotope": "79Br", "quadrupole_coupling_size_MHz": 272, "highest_NQR_line_MHz": 141}, "Br4": {"Vzz_1e21_V_per_m2": 32.4, "asymmetry": 0.64, "Vzz_axis": "at 37° to its shortest bond (to Co)", "isotope": "79Br", "quadrupole_coupling_size_MHz": 242, "highest_NQR_line_MHz": 129}}}, "structure": {"cell": {"a": 7.933, "b": 7.937, "c": 8.01, "alpha": 108.65, "beta": 108.15, "gamma": 111.1}, "sites": [["Tl", "2i", 0.0275, 0.2563, 0.2866], ["Co", "2i", 0.3726, 0.7522, 0.1343], ["Br", "2i", 0.2007, 0.9469, 0.1541], ["Br", "2i", 0.2244, 0.5477, 0.7768], ["Br", "2i", 0.2552, 0.0482, 0.6731], ["Br", "2i", 0.3794, 0.5814, 0.333]], "relaxed_in": "r²SCAN+U+rVV10 (U = 2.3 eV on Co)", "starting_structure": "a calculated one from the Alexandria database"}, "ground_state": {"method": "r²SCAN+U+rVV10", "program": "dft", "energy_above_hull_meV_per_atom": 144, "magnetic_order": "antiferromagnetic"}, "notes_on_the_results": {"notes": ["By Löwdin's projections, Br1's p orbital along the axis of Vzz holds 1.95 electrons, and the two across it 1.74 each on average; Br3's p orbital along the axis of Vzz holds 1.57 electrons, and the two across it 1.90 each on average; Br4's p orbital along the axis of Vzz holds 1.59 electrons, and the two across it 1.89 each on average. These counts move charge from anions to cations, so they compare only between sites with like neighbours, and to about 0.03 electron. In our tests such counts followed large changes of a gradient, but not always those of about 10%.", "At Tl and Co, a coarser mesh of k-points may change the gradient by up to a quarter, or by 0.04 × 10²¹ V/m² where it is small.", "The remaining notes are on the crystal's structure and ground state.", "The crystal's relaxation began in space group I4_1/amd with 12 atoms in the primitive cell, and didn't keep that symmetry.", "Another structure of this formula, one built by analogy with a form of TlFeBr₄, in space group Pnna, lies 43 meV per atom below the crystal.", "The electrons with a U may settle in several states, and this is the lowest that a search found in this cell.", "The crystal comes out as a metal with its U, which suits insulators: a U favours moments, and an order of charges or orbitals that would open a gap can be missed."]}, "run_times": {"this_property": ["r²SCAN+U+rVV10 single point with electric field gradients, 2 runs (24 atoms, spin-polarised): 3.8 min (120 k-points) and 9.9 min (256 k-points) on 16 vCPUs (Intel Xeon).", "r²SCAN+U+rVV10 single point (24 atoms, 126 k-points, spin-polarised): 4.0 min on 16 vCPUs (Intel Xeon).", "Together these used 4.7 vCPU-hours."]}}